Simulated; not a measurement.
{"formula": "CaMg5Sn2", "space_group": "Immm", "property": "Bader charges", "method": {"name": "r²SCAN, with Bader's analysis of the density", "program": "our DFT code", "known_error": "In our tests on over 100 crystals, our DFT code's and VASP's mean charges of an element differed by 0.01 e in the median, and by about 0.3 e at most, in perchlorates, where our DFT code's match a calculation with all the electrons."}, "notes": ["A Bader charge is not an oxidation state: in a salt it's usually smaller, and in an alloy it also counts how the atoms share the space.", "Our own script averages the atoms' charges, and gives any maximum of the density on a bond between two like atoms of a non-metal or metalloid to those atoms.", "Electrons between the atoms, as in an electride, count as an atom's unless the density has a maximum there.", "The values leave out spin–orbit coupling."], "caution": "Some of these results are doubtful; see the notes after them.", "structure": {"cell": {"a": 4.454, "b": 8.533, "c": 10.792}, "sites": [["Ca", "2a", 0, 0, 0], ["Mg", "2d", 0.5, 0, 0.5], ["Mg", "8l", 0, 0.1808, 0.3546], ["Sn", "4j", 0.5, 0, 0.23]], "relaxed_in": "r²SCAN", "starting_structure": "a calculated one from the Alexandria database"}, "values": {"mean_charges_e": {"Ca": 1.39, "Mg": null, "Sn": -3.14}, "mean_basin_volumes_Å3": {"Ca": 17.6, "Mg": 11.9, "Sn": 58.2}, "electrons_outside_the_atoms_per_formula_unit": null}, "ground_state": {"method": "r²SCAN", "program": "our DFT code", "energy_above_hull_meV_per_atom": 84, "magnetic_order": "none"}, "notes_on_the_results": {"notes": ["The density has maxima away from the nuclei, whose 0.95 electrons per formula unit belong to no atom.", "Some are so faint that a small change of the density could remove them. Mg has +1.17 e with them and about +0.98 without, so its charge is not settled.", "The basins leave out 6% of the cell, where the density is under 0.001 electrons per bohr³ or belongs to no atom."]}, "run_times": {"this_property": ["Our DFT code, r²SCAN single point with Bader charges (8 atoms, 540 k-points): 32 s on 4 vCPUs (AMD EPYC)."]}}